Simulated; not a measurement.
{"step": "SiH3N(CH3)2* → N(CH3)2* + SiH3*", "face": "MnP-type RhSi(011)", "about": "Part of a network of reactions for the thermal atomic layer deposition of RhSi on itself. The slab was cut from the crystal at rev-vdW-DF2's lattice (a = 5.570, b = 3.107, c = 6.393 Å), and is 7.0 Å thick, with its lowest 50% of atoms held and Si outermost. In rev-vdW-DF2 it had the lowest surface energy of 38 endings of 9 low-index faces that aren't polar, each in its smallest cell, at chemical potentials midway between those of the film's equilibria with its two neighbouring solids. In rev-vdW-DF2's tests of this slab with Cl, CO and an adatom, a finer k-mesh than the energies' moved an energy of adsorption by up to 0.02 eV (1.2%), and more held layers by 0.05 eV (3.8%), where the percentages are of those energies' mean size. The film is taken to be this form of the crystal, though it may grow in another, or be amorphous.", "method": "Plane-wave PAW DFT in our DFT code. rev-vdW-DF2 made the structures and vibrations, from starts that learned potentials proposed, and r²SCAN+rVV10, optB88-vdW and RPBE are single points on those structures. optB88-vdW is close kin to rev-vdW-DF2, so their agreement shows little, and RPBE has no dispersion, so it binds large fragments too weakly. A star marks what is adsorbed. Each fragment is alone in its cell on a clean face, where a film that grows is crowded and rough. Energies are electronic, with no zero-point energy unless they say so. The slab is Rh48Si48, with its lowest 48 atoms held, in a cell of 1.58 nm² by 25 Å, with a dipole correction. Its k-mesh is 2×2 shifted for structures and 2×2 shifted for energies, which are extrapolated from a Gaussian smearing of 0.2 eV. Each energy had a search for lower electronic states. rev-vdW-DF2's also tested for a magnet, and the other methods have spin only where it found one. Wavenumbers are with the slab held still, so by the reduced mass the stretch of a bond to one of its atoms is too low, by up to about half where that atom is much the lighter. Reactants and products are each at their lowest found, and apart, from runs that aren't among those timed here. For a metal complex that any cycle doses, a whole silane, H2, O2, O3 and N2O, that is only among the forms in which it lands from the gas. Free molecules and solids were relaxed in rev-vdW-DF2 too, in cells and meshes of their own, and each method has one cutoff for them and the slab. Atoms count as bonded within 1.22 times the sum of their covalent radii plus 0.1 Å, and hollows of different stacking aren't told apart.", "search": "The learned potential PET-MAD began 36 scans and 80 guesses with the bonds half made, and refined the lowest, which it also tried at 24 other places. Another learned potential climbed from 32 copies of the lowest tops. DFT tried 1 of the lowest paths, and a lower one may exist. Moves between sites and conformers are taken to be faster than the step. One calculator jumped between all these structures, which is the likely cause of any warning on its trajectory's energy.", "known_errors": ["Against 15 barriers of small molecules on Ru, Rh, Ir and NiAl, derived from measurements (three are those of functionals that match molecular beams, one of them RPBE), the mean absolute error was 0.41 eV (46% of the mean size) in rev-vdW-DF2, 0.50 (55%) in r²SCAN+rVV10, 0.35 (39%) in optB88-vdW and 0.16 (18%) in RPBE. On average rev-vdW-DF2 put the 7 from the gas 0.56 eV (77%) too low, the 5 splittings on the surface 0.29 eV (31%) too low and the 3 recombinations 0.28 eV (22%) too high. In rev-vdW-DF2, 29 differences between them of over 0.2 eV (0.87 on average) were 58% off, and 86% had the right sign. So rev-vdW-DF2 missed our pass mark (0.2 eV and 25%, with differences under 50% off and 85% right in sign). RPBE met it. Trends between faces are barely tested. No measured case had a halogen, a precursor or a large ligand, or was on Mo or a silicide.", "A random 162 steps were searched again on PET-MAD alone, about three times as hard and from another seed. In rev-vdW-DF2 its top was over 0.1 eV lower (about 14% of a typical barrier) in 24, and that much higher in 11. Only 10 of the lower ones were converged saddles that lead to the products, and those were at most 0.5 eV lower.", "As a test of the program alone, VASP made r²SCAN+rVV10 single points on the same structures for 1099 steps of smaller fragments without spin. Its barriers differed from our DFT code's by a mean 0.004 eV (0.6% of their mean size), and by at most 0.03."], "outcome": "The top is a saddle that was converged on DFT's forces, with a negative curvature along its mode. DFT relaxations from its two sides gave the structures before and after it. Those could stop at 0.05 eV/Å, so either may be a shelf and no true minimum.", "top_above_the_reactants_eV": {"rev-vdW-DF2": 0.69, "r²SCAN+rVV10": 0.78, "optB88-vdW": 0.63, "RPBE": 0.73, "range": "0.15 eV, 21% of their mean size (0.15 eV without RPBE)"}, "top_above_the_free_molecule_eV": {"rev-vdW-DF2": -1.07, "r²SCAN+rVV10": -1.2, "optB88-vdW": -1.07, "RPBE": 0.11, "range": "1.31 eV, 152% of their mean size (0.13 eV without RPBE)", "signs": "differ, but only by RPBE's"}, "reaction_energy_eV": {"rev-vdW-DF2": -0.21, "r²SCAN+rVV10": -0.21, "optB88-vdW": -0.22, "RPBE": -0.37, "range": "0.16 eV, 63% of their mean size (0.01 eV without RPBE)", "signs": "agree"}, "rates": {"about": "By transition-state theory, at kT/h over the highest in free energy of the top and the two sides, with no tunnelling, diffusion or count of equivalent paths. Where two fragments meet, a constant is per site, and is to be multiplied by both coverages. The adsorbate's atoms vibrate harmonically on a rigid slab, with imaginary modes and those under 50 cm⁻¹ raised to that, which understates the entropy of what is loosely bound.", "°C": [200, 300, 400], "forward": {"rev-vdW-DF2_zero_point_change_to_the_top_eV": -0.03, "rev-vdW-DF2_prefactor_over_the_top_at_300_°C_per_s": "8.2e+12", "log10_rate_constant_per_s": {"rev-vdW-DF2": [5.8, 7.1, 8.0], "r²SCAN+rVV10": [4.9, 6.3, 7.3], "optB88-vdW": [6.4, 7.6, 8.4], "RPBE": [5.4, 6.8, 7.7], "range": [1.5, 1.3, 1.1], "range_without_RPBE": [1.5, 1.3, 1.1]}}, "backward": {"rev-vdW-DF2_zero_point_change_to_the_top_eV": 0.04, "rev-vdW-DF2_prefactor_over_the_top_at_300_°C_per_s": "6.4e+11", "log10_rate_constant_per_s": {"rev-vdW-DF2": [1.7, 3.5, 4.7], "r²SCAN+rVV10": [0.9, 2.8, 4.1], "optB88-vdW": [2.3, 3.9, 5.1], "RPBE": [-0.4, 1.7, 3.2], "range": [2.7, 2.2, 1.9], "range_without_RPBE": [1.4, 1.1, 1.0]}}, "from_the_gas": {"about": "Of an ideal gas that is trapped at every collision, and then either leaves or takes this step, on 15 sites a nm².", "collisions_per_site_and_s_at_10_Pa": [9300.0, 8500.0, 7800.0], "log10_chance_per_collision": {"rev-vdW-DF2": [0.0, 0.0, 0.0], "r²SCAN+rVV10": [0.0, 0.0, 0.0], "optB88-vdW": [0.0, 0.0, 0.0], "RPBE": [-7.3, -6.9, -6.6], "range": [7.3, 6.9, 6.6], "range_without_RPBE": [0.0, 0.0, 0.0]}}}, "in_rev-vdW-DF2": {"apart": {"SiH3N(CH3)2*": "N to 1 Si; Si to 1 Rh and 1 Si; H to 1 Rh", "N(CH3)2*": "N to 1 Si", "SiH3*": "Si to 2 Rh; H to 1 Rh"}, "along_the_path": {"before": {"eV_against_the_top_on_the_structures_mesh": -0.68, "parting_N5–Si10_Å": 1.9, "bonded": "N to 1 Si; Si to 1 Rh and 1 Si; H to 1 Rh"}, "top": {"eV_against_the_top_on_the_structures_mesh": 0.0, "parting_N5–Si10_Å": 2.23, "bonded": "N to 1 Si; Si to 1 Rh"}, "after": {"eV_against_the_top_on_the_structures_mesh": -0.93, "parting_N5–Si10_Å": 3.68, "bonded": "N to 1 Si; Si to 2 Rh; H to 1 Rh"}}, "at_the_top": {"bonds_to_the_slab_Å": {"N5–Si(s)": [1.83], "Si10–Rh(s)": [2.48]}, "own_bonds_Å": {"C1–N5": 1.47, "N5–C6": 1.48, "N5–Si10": 2.23, "Si10–H11": 1.53, "Si10–H12": 1.5, "Si10–H13": 1.5}, "bader_charge_e": -0.37, "bader_charges_e": {"C1": 0.3, "N5": -1.42, "C6": 0.3, "Si10": 2.27}, "work_function_eV": {"clean": 4.84, "with_it": 4.58}, "d_band_centre_of_the_bonded_atoms_when_clean_eV": -2.07, "largest_move_of_a_slab_atom_Å": 0.17, "wavenumbers_cm-1": "209i 71 79 99 210 216 235 245 286 287 347 366 468 548 609 802 891 954 1004 1021 1069 1113 1128 1213 1383 1408 1413 1426 1434 1446 1877 2083 2127 2904 2911 2972 2981 3008 3012", "structure_Å": "C1 0.00 0.00 2.60; H2 0.08 -0.39 3.63; H3 0.89 -0.30 2.03; H4 -0.03 1.10 2.64; N5 -1.22 -0.53 1.97; C6 -2.41 -0.11 2.73; H7 -2.50 1.00 2.72; H8 -2.33 -0.46 3.77; H9 -3.32 -0.53 2.27; Si10 -1.12 -2.76 1.92; H11 -1.17 -4.27 1.65; H12 0.26 -2.61 2.50; H13 -2.20 -2.68 2.96; Si(s) -1.39 -0.29 0.17; Rh(s) -1.61 -2.67 -0.51"}}, "doubts": ["Some of these results are doubtful; see the notes after them."], "notes_on_the_results": {"doubts": ["On PET-MAD the molecule broke as it landed in 15 of 112 tries, so it probably also has a faster way to split than this one."]}, "run_times": ["a search for a fragment's poses with the learned potential PET-MAD (109 atoms): 950 s on 16 vCPUs (AMD EPYC).", "a search for a step's saddles with the learned potential PET-MAD (109 atoms): 2,561 s on 16 vCPUs (AMD EPYC).", "rev-vdW-DF2 search for a saddle and its ends in our DFT code, with the learned potential PET-MAD choosing the steps (109 atoms): 614 s on 16 vCPUs (AMD EPYC).", "rev-vdW-DF2 relaxation of a slab in our DFT code (96 atoms): 34 s on 16 vCPUs (AMD EPYC).", "rev-vdW-DF2 single point on a slab in our DFT code, with a search for lower electronic states, 3 runs (96 to 109 atoms): 30 to 327 s each on 16 vCPUs (AMD EPYC).", "r²SCAN+rVV10 single point on a slab in our DFT code, with a search for lower electronic states, 2 runs (96 to 109 atoms): 138 to 280 s each on 16 vCPUs (AMD EPYC, Intel Xeon).", "optB88-vdW single point on a slab in our DFT code, with a search for lower electronic states, 2 runs (96 to 109 atoms): 26 to 59 s each on 16 vCPUs (AMD EPYC, Intel Xeon).", "RPBE single point on a slab in our DFT code, with a search for lower electronic states, 2 runs (96 to 109 atoms): 19 to 57 s each on 16 vCPUs (AMD EPYC, Intel Xeon).", "searches for saddles and their ends with a learned potential, and not DFT (109 atoms): 8 s on one shared H100.", "rev-vdW-DF2 force constants of an adsorbate by finite differences in our DFT code, 3 runs (109 atoms): 671 to 1,302 s each on 16 vCPUs (Intel Xeon)."]}